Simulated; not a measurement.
{"formula": "Pb4Zr3TiO12", "space_group": "I4mm", "property": "a calculation that gave no result", "of": {"calculation": "band gap's change with temperature"}, "method": {"name": "the non-adiabatic theory of Allen, Heine and Cardona, with r²SCAN's electrons and harmonic phonons from displaced atoms in a supercell", "program": "VASP 6.6.1, and our DFT code for the ground state and the response to a field"}, "notes": ["The remaining notes are on the crystal's structure and ground state.", "The gap in r²SCAN is typically 20 to 30% too narrow, by our tests.", "With spin–orbit coupling a gap in r²SCAN is usually too narrow, so it needn't be nearer the real one than the gap without."], "structure": {"cell": {"a": 8.148, "c": 8.56}, "sites": [["Pb", "8c", 0.2385, 0.2385, 0], ["Zr", "2a", 0, 0, 0.2901], ["Zr", "4b", 0, 0.5, 0.2836], ["Ti", "2a", 0, 0, 0.774], ["O", "2a", 0, 0, 0.0598], ["O", "2a", 0, 0, 0.57], ["O", "4b", 0, 0.5, 0.0535], ["O", "8d", 0.2405, 0, 0.8204], ["O", "8d", 0.2511, 0, 0.3276]], "relaxed_in": "r²SCAN", "starting_structure": "an ordered model of a disordered alloy, made by putting other elements into a structure from the Materials Project or the Crystallography Open Database and relaxing it with the learned potential PET-OMat"}, "ground_state": {"method": "r²SCAN", "program": "our DFT code", "energy_above_hull_meV_per_atom": 40, "magnetic_order": "none"}, "notes_on_the_results": {"notes": ["In r²SCAN it has an imaginary phonon, of 4i meV, away from Γ, so there are no harmonic vibrations to average over. So soft a mode depends on the functional and the meshes, and needn't mean that the crystal distorts. That phonon's wave vector is (0.5, 0.5, 0.5), in the reciprocal axes of the cell that is given.", "The remaining notes are on the crystal's structure and ground state.", "Another structure of this formula, one from the Materials Project in space group Pm, lies 9 meV per atom below the crystal."]}, "run_times": {"this_calculation": ["Our DFT code, r²SCAN single point (20 atoms, 4×4×4 k-mesh): 15 s on 4 vCPUs (AMD EPYC).", "Our DFT code, r²SCAN DFPT permittivity and Born charges with their ground state (20 atoms, 4×4×4 k-mesh, 4×4×4 k-mesh for the density and further k-points of its own for the field's response): 22 s on 16 vCPUs (AMD EPYC).", "The learned potential PET-OMAD, relaxation, and quasi-harmonic phonons in supercells (20-atom unit cell): 2.2 min on 4 vCPUs (Intel Xeon).", "The learned potential PET-MAD, relaxation, and quasi-harmonic phonons in supercells (20-atom unit cell): 3.9 min on 4 vCPUs (Intel Xeon)."]}}